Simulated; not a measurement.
{"formula": "EuTiO3", "space_group": "I4/mcm", "property": "Mössbauer parameters", "of": {"nucleus": "151Eu"}, "method": {"name": "r²SCAN", "program": "dft", "known_error": "In our tests its isomer shifts missed 26 measured ones by 1.3 mm/s on average, of a range of 14."}, "notes": ["The parameters are for atoms at rest. Velocities are for the γ ray of 21.54 keV. The coupling is eQVzz, for the ground level's tabulated quadrupole moment Q of +903 mb (Stone, IAEA, INDC(NDS)-0833, 2021).", "The isomer shift is against EuF₃, from the density at the nucleus by a straight line that is fitted to the measured shifts of 26 sites. It spreads the shifts of Eu(II) about half as widely again as they are measured. For Eu(III) it has held only in oxides and a fluoride. Beside Cl and Br, r²SCAN left that ion partly divalent, and its shift 4 mm/s too low. We haven't compared this nucleus's calculated couplings with measured ones.", "Spin–orbit coupling is left out, which can move the gradients at and beside Eu. In our tests it moved some heavy elements' by next to nothing, and Bi's in Bi₂Se₃ by over half.", "The gradients are those of the magnetic state, whose order, uneven filling of the orbitals or slight distortion can give a site a gradient or an asymmetry that the structure's symmetry forbids.", "In a metal, Eu that is really trivalent or of intermediate valence can come out too nearly divalent, with a shift that is several mm/s too low.", "The remaining notes are on the crystal's structure and ground state.", "r²SCAN can make the volume of a compound of divalent Eu 5% too small.", "r²SCAN can choose the wrong magnetic order in a metal."], "caution": "The crystal's structure or ground state is in some doubt; see the notes after the results.", "structure": {"cell": {"a": 5.473, "c": 7.869}, "sites": [["Eu", "4b", 0, 0.5, 0.25], ["Ti", "4c", 0, 0, 0], ["O", "4a", 0, 0, 0.25], ["O", "8h", 0.2073, 0.7073, 0]], "relaxed_in": "r²SCAN", "starting_structure": "a calculated one from the Materials Project"}, "values": {"sites": {"Eu": {"isomer_shift_mm_per_s": -10.6, "quadrupole_coupling_mm_per_s": -13.04, "Vzz_1e21_V_per_m2": -10.4, "asymmetry": 0, "Vzz_axis": "along c"}}}, "ground_state": {"method": "r²SCAN", "program": "dft", "energy_above_hull_meV_per_atom": 0, "magnetic_order": "antiferromagnetic"}, "notes_on_the_results": {"notes": ["No hyperfine field is given, since in our tests at Eu and Gd its contact part was 3 to 8 times the whole measured field.", "The remaining notes are on the crystal's structure and ground state.", "r²SCAN puts europium's filled 4f states too high, which often closes a gap. In that functional the crystal's electrons nearly fill whole bands, so the real one may well be a semiconductor."]}, "run_times": {"this_property": ["r²SCAN single point with electric field gradients, 2 runs (10 atoms, spin-polarised): 60 s (12×12×12 k-mesh) and 81 s (15×15×15 k-mesh) on 16 vCPUs (AMD EPYC)."]}}